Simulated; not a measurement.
{"reaction": "Cu(NEt2) → Cu + NEt2", "what": "Loss of NEt2 from (diethylamido)copper as a radical, in the gas", "ligands": {"NEt2": "diethylamido"}, "about": "Each species is calculated as one uncharged molecule in vacuum, in its lowest form found, whatever its form in a real solid, liquid or vapour. Molecules are chosen to fill series, and some have never been made.", "series": ["Loss of NEt2 from M(NEt2) as a radical, in the gas", "Loss of X from CuX as a radical, in the gas"], "method": {"program": "The DFT code, in Gaussian basis sets, with all electrons and scalar relativity (X2C).", "structures": "Shapes, conformers and spins were searched with the learned potential OrbMol-v2. The lowest few of each spin were then relaxed in PBE0-D3(BJ), which also gave the harmonic vibrations. That used x2c-TZVPPall on C and H, and the energies' basis on other atoms.", "energies": "Single points on those structures, each with a search for lower electronic states, in x2c-TZVPPall (quadruple zeta from K on) with added diffuse functions, and with no counterpoise correction. Open shells are unrestricted, and so is a singlet where that lowers it. Each species has the spin that is lowest in ωB97M-V, which is the main method. ωB97M(2) is a double hybrid. Its second-order term can fail badly for a partly filled d shell, above all in the first row.", "CCSD(T)": "On restricted Hartree–Fock orbitals, in x2c-TZVPPall, plus MP2's change on going to x2c-QZVPPall with added diffuse functions. Hf to Hg instead have cc-pwCVTZ-PP and cc-pwCVQZ-PP, with core potentials. The valence is correlated, with any shells just under it, and the rest is frozen. It isn't extrapolated to a complete basis. Where CCSD(T)'s reference wasn't Hartree–Fock's lowest determinant, both runs of MP2 kept that reference, by maximum overlap. ", "thermal_terms": "An ideal gas at 1 bar, of rigid rotors with PBE0-D3(BJ)'s unscaled harmonic vibrations. The entropy of modes under about 100 cm⁻¹ is damped by Grimme's formula. Only one conformer counts, so entropies and free energies of floppy molecules are rough. All the methods share these terms, and the spin–orbit shift.", "charges_and_bond_orders": "Intrinsic charges and spin populations come from the DFT code's own form of intrinsic atomic orbitals, and bond orders are Wiberg–Mayer indices in similar orbitals.", "spin_orbit_coupling": "Only degenerate radicals' first-order lowering is counted, from their PBE0 orbitals, or for a free atom from the DFT code's built-in PBE atom."}, "check_against_measurements": "This reaction counts as unchecked, as the check had too few cases like it. On 30 measured transition metals' bond enthalpies (nearly all to F, Cl or methyl, and none of them to Zr or Hf), ωB97M-V is off by a mean of 18 kJ/mol (4.8%), and passes the marks that were set beforehand.", "check_of_the_search": "Of 139 random reactions that were searched again, with 2.5 times the effort and other random starts, 0 of 263 species and 2 of 32 saddles came out over 4 kJ/mol lower. The largest fall in a barrier was 41 kJ/mol (13%). The reaction enthalpies moved by a mean of 0.1 kJ/mol (0.04%). That leaves out 1 whose repeat hadn't ended.", "doubts": ["Some of these results are doubtful; see the notes after them."], "products_less_reactants": {"enthalpy_at_298_K_kJ_per_mol": {"ωB97M-V": 193.5, "PBE0-D3(BJ)": 177.8, "r²SCAN-D4": 199.4, "ωB97M(2)": 209.1, "CCSD(T)": 219.7}, "agreement": "The 5 values agree on its sign. They span 42 kJ/mol, or 22% of ωB97M-V's.", "its_parts_kJ_per_mol": {"ωB97M-V electronic energy": 197.8, "spin–orbit shift": 0.0, "PBE0-D3(BJ) zero-point energy": -7.4, "heating to 298 K": 3.1}, "PBE0-D3(BJ)_entropy_at_298_K_J_per_mol_K": 130, "ωB97M-V_Gibbs_energy_at_1_bar_kJ_per_mol": {"298 K": 155, "500 K": 128, "700 K": 103}, "D3(BJ)_dispersion's_part_of_PBE0's_value_kJ_per_mol": 10.2}, "the_broken_bond_in_PBE0-D3(BJ)": {"ligand": "NEt2", "distances_Å": {"Cu–N": 1.82}, "bond_order": 0.76, "relaxed_force_constant_N_per_m": 236, "ligand's_intrinsic_charge_e": -0.47, "ligand's_Bader_charge_e": -0.43, "electronic_energy_to_part_the_unrelaxed_fragments_kJ_per_mol": 184, "their_relaxation_afterwards_kJ_per_mol": {"the rest": 0, "the ligand": -3}}, "ceilings_on_the_rate": {"method": "A rough ceiling, as no path was searched: the equilibrium constant, times the rate at which the two products would rejoin if every collision of hard spheres 5 Å across did so, and at most kT/h. A barrier to rejoining, a change of spin or the need to line up makes the real rate lower, perhaps by powers of ten. It's the forward rate alone, in the high-pressure limit, so a small molecule at a reactor's pressure can be far slower, and a surface far faster. The rates aren't checked against measurements, and an error of 10 kJ/mol changes one 8-fold at 300 °C. The methods share their entropies, whose error can be tenfold too, and isn't in the spread.", "200 °C": {"log10_of_the_rate_per_s": {"ωB97M-V": -4.8, "PBE0-D3(BJ)": -3.0, "r²SCAN-D4": -5.4, "ωB97M(2)": -6.5, "CCSD(T)": -7.6}, "spread_across_methods_in_powers_of_ten": 4.6, "in_ωB97M-V": {"set_by": "the products' parting", "ΔH_kJ_per_mol": 194, "log10_of_the_prefactor_of_exp(−ΔH/RT)_per_s": 16.6}}, "300 °C": {"log10_of_the_rate_per_s": {"ωB97M-V": -1.1, "PBE0-D3(BJ)": 0.4, "r²SCAN-D4": -1.6, "ωB97M(2)": -2.5, "CCSD(T)": -3.5}, "spread_across_methods_in_powers_of_ten": 3.8, "in_ωB97M-V": {"set_by": "the products' parting", "ΔH_kJ_per_mol": 194, "log10_of_the_prefactor_of_exp(−ΔH/RT)_per_s": 16.6}}, "400 °C": {"log10_of_the_rate_per_s": {"ωB97M-V": 1.5, "PBE0-D3(BJ)": 2.7, "r²SCAN-D4": 1.1, "ωB97M(2)": 0.3, "CCSD(T)": -0.5}, "spread_across_methods_in_powers_of_ten": 3.2, "in_ωB97M-V": {"set_by": "the products' parting", "ΔH_kJ_per_mol": 194, "log10_of_the_prefactor_of_exp(−ΔH/RT)_per_s": 16.5}}}, "species": [{"species": "Cu(NEt2)", "name": "(diethylamido)copper", "formula": "C4H10CuN", "spin": "singlet", "spins_tried": ["singlet", "triplet"], "starts_relaxed": {"by the learned potential": 38, "by DFT, until clearly higher": 2}, "in_PBE0-D3(BJ)": {"bonds_to_the_centre": [{"ligand": "NEt2", "count": 1, "distances_Å": {"Cu–N": 1.82}, "bond_order": 0.76, "relaxed_force_constant_N_per_m": 236, "ligand's_intrinsic_charge_e": -0.47}], "centre's_charge_e": {"intrinsic": 0.47, "Bader": 0.43}, "dipole_moment_D": 2.07, "highest_filled_level_eV": -5.14, "orbital_gap_eV": 3.04, "zero_point_energy_kJ_per_mol": 359.9, "entropy_at_298_K_J_per_mol_K": 373, "strongest_harmonic_infrared_bands_[cm⁻¹,km/mol]": [[1198, 77], [2918, 228], [2956, 121], [3095, 83], [3126, 53]], "atoms_Å": "Cu 0.000 0.000 0.000; C -0.955 -2.887 -0.219; C -0.195 -2.386 -1.426; N 0.665 -1.271 -1.121; C 1.377 -0.807 -2.285; C 2.285 0.365 -1.988; H -0.267 -3.137 0.591; H -1.541 -3.775 -0.462; H -1.649 -2.122 0.149; H -0.907 -2.161 -2.241; H 0.436 -3.207 -1.806; H 1.995 -1.640 -2.659; H 0.700 -0.546 -3.118; H 2.865 0.648 -2.868; H 1.701 1.240 -1.679; H 2.977 0.119 -1.181"}}, {"species": "Cu", "name": "copper atom", "formula": "Cu", "spin": "doublet", "⟨S²⟩_in_ωB97M-V": 0.75, "in_PBE0-D3(BJ)": {"centre's_intrinsic_spin_population": 1.0, "dipole_moment_D": 0.0, "highest_filled_level_eV": -5.53, "orbital_gap_eV": 2.73, "zero_point_energy_kJ_per_mol": 0.0, "entropy_at_298_K_J_per_mol_K": 166, "atoms_Å": "Cu 0.000 0.000 0.000"}}, {"species": "NEt2", "name": "diethylaminyl radical", "formula": "C4H10N", "smiles": "CC[N]CC", "spin": "doublet", "⟨S²⟩_in_ωB97M-V": 0.754}], "notes_on_the_results": {"doubts": ["ωB97M-V's reaction energy is 26 kJ/mol below CCSD(T)'s 224 (both electronic), so the main value is unsure.", "The DFT code warned of Cu in CCSD(T) (reference not lowest), so that method's value is less sure."]}, "run_times": ["search over shapes, conformers and spins, with the learned potential OrbMol-v2, 2 runs (15 to 16 atoms): 29 to 52 s each on 4 vCPUs (AMD EPYC).", "PBE0-D3(BJ) relaxations and vibrations, in the DFT code (16 atoms): 202 s on 8 vCPUs (AMD EPYC).", "single points in four functionals, with PBE0's charges and bond orders, in the DFT code (16 atoms): 391 s on 8 vCPUs (AMD EPYC).", "PBE0-D3(BJ) relaxations and vibrations, in the DFT code, 2 runs (1 to 15 atoms): 16 to 48 s each on 4 vCPUs (AMD EPYC).", "single points in four functionals, with PBE0's charges and bond orders, in the DFT code, 2 runs (1 to 15 atoms): 23 to 64 s each on 4 vCPUs (AMD EPYC).", "CCSD(T) in a triple-zeta basis, and MP2 in a quadruple-zeta one, in the DFT code, 2 runs (15 to 16 atoms): 129 to 309 s each on 16 vCPUs (AMD EPYC).", "CCSD(T) in a triple-zeta basis, and MP2 in a quadruple-zeta one, in the DFT code, 2 runs (1 atoms): 8 to 10 s each on 4 vCPUs (AMD EPYC).", "PBE0-D3(BJ) single points of the two unrelaxed fragments, in the DFT code (1 atoms): 13 s on 4 vCPUs (AMD EPYC)."]}